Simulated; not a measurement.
{"subject": "InN with Te on 6.25% of the N sites (2.0×10²¹ cm⁻³)", "series": ["Dopants on 6.25% of the N sites of InN (2.0×10²¹ cm⁻³)", "Te on N in InN"], "host": {"name": "InN", "space_group": "P6_3mc", "conventional_vectors_ang": {"a": [1.774, 3.072, 0.0], "b": [1.774, -3.072, 0.0], "c": [0.0, 0.0, -5.722]}, "about": "Its lattice was relaxed beforehand in our DFT code, with r²SCAN.", "conduction_edge_at": "Γ", "valence_edge_at": "Γ"}, "cell": {"about": "One neutral dopant in a periodic cell with the undoped lattice, so the dopants form an ordered array, all of them substitutional, with no pairs, clusters or compensating defects. It doesn't show whether so much can be dissolved, or how much of it would be active in a real sample. In particular, one neutral dopant can't form a negative DX centre by taking another's electron.", "formula": "In16N15Te", "nearest_dopants_apart_ang": 7.1, "vectors_ang": [[3.547, -6.144, 0.0], [-3.547, -6.144, 0.0], [0.0, 0.0, -11.444]]}, "structure": {"method": "r²SCAN in VASP 6.6.1 (our patched build), on a k-mesh of 4×4×4, shifted off Γ, with our own optimiser. PBEsol first relaxed 6 starts with no symmetry in a cell of 72 atoms: the dopant on its site, with its neighbours moved out or in, with a bond broken in either of two ways, and shaken. r²SCAN then relaxed the lowest few there, each with the symmetry that it nearly had, and the best once more with no symmetry and a bond stretched. The lowest, and up to three others that might be lower at this concentration, were then relaxed in this cell. A form with less symmetry is taken only if it's lower by about 0.03 eV. In r²SCAN, a dopant whose valence differs from the replaced atom's began with a moment, and unless one is given lost it, or was lower without it. A hybrid's own relaxation, which wasn't run, might trap a carrier that this leaves free.", "site": "N site, beside 4 In", "point_group": "3m", "keeps_the_site's_symmetry": true, "dopant's_move_ang": 0.29, "bonds_ang": ["In 2.611", "In 2.611", "In 2.611", "In 2.683"], "the_replaced_atom's_bonds_ang": ["In 2.161", "In 2.161", "In 2.161", "In 2.171"], "atoms_near_the_dopant_ang": ["Te 0.000 0.000 0.000", "In 0.000 2.322 1.194", "In -2.011 -1.161 1.194", "In 2.011 -1.161 1.194", "In 0.000 0.000 -2.683", "N 0.000 2.133 -2.710", "N -1.847 -1.066 -2.710", "N 1.847 -1.066 -2.710"]}, "lattice_strain": {"method": "r²SCAN in VASP 6.6.1 (our patched build): the doped cell's stress, less the undoped cell's and corrected for the plane waves' cutoff and the forces left on its atoms, over the host's stiffness. This is the strain that would free the cell, to first order, averaged over the dopant's orientations. It includes the free carriers' own effect. The bands below are at the undoped lattice, and the gap's further change is the undoped host's under this strain, in r²SCAN.", "known_error": "Against measured lattices, for 17 dopants in Si, Ge, diamond, GaAs, GaSb and two oxides, the median error in the strain over the dopants' density was 0.25 Å³, or 9%, with every sign right, which passed our check. In those oxides, Nb's in SrTiO₃ was 1% too large, and Sn's in In₂O₃ 37% too small. It has no layered host.", "mean_linear_strain_percent": 1.979, "by_axis_percent": {"across c": 1.738, "along c": 2.461}, "linear_strain_over_the_dopants'_density_ang3": 9.87}, "bands": {"method": "Each method is a self-consistent run in VASP 6.6.1 (our patched build) on the structure above, with a Gaussian smearing of 0.08 eV and no spin–orbit coupling. Our own script unfolds its orbitals by projecting them on the host's Bloch states. A doped cell's band edge is where most of the weight of the host's edge state has gone, so the dopant's own states may lie in the gap beyond it. Where the dopant splits degenerate states, an edge or valley is the mean of those that fold onto one k-point of the cell. Changes are from the same cell with no dopant, and an edge's own shift is against the mean potential at the cores of the host's atoms beyond the dopant's neighbours. A share on an atom is that of the weight within all the atoms' spheres. Carriers count as free where over half of their orbital (or 35%, if that gives a whole number of them) lies on the host's few states nearest the edge, or nearly all on its nearest dozen, and the edge itself holds some. Two filled orbitals that share one such state evenly count as one. The plane waves reach 430 eV, with the PAW files In_d_GW, N_GW and Te_GW. The undoped host's Fermi surface for that many carriers comes from fine k-meshes of its primitive cell, in the same method, at 0 K, and gives the rigid bands' values. The unfolded band's shift and slope at one pair of k-points then give the values with the dopant, and those with the same carriers in a uniform background in its place. Those points lie away from the array's Bragg planes, on HSE06's surface for the nearest of 0.5, 1, 2 or 3 carriers in the cell. An ordered array also slows an orbital just by mixing in the host's states that it folds nearby, as a random alloy wouldn't. So the slope is divided by that which the same mixture of up to 14 of the nearest would have in the rigid bands. The Fermi level and the edges keep the array's repulsion between those states, except among nearly level ones, whose mean is taken. The optical mass is ne²/ε₀ωp², with ωp unscreened, so a measured plasma edge lies lower by about √ε∞. It has no enhancement by phonons. None of these functionals has the carriers' dynamical screening, which narrows a real doped crystal's gap, and only the hybrid has part of their exchange. The absorption edge is the lowest vertical transition that the carriers don't block, whether or not it's allowed, with no excitons or band tails. The band that holds no carriers is taken to shift as its edge does. The array folds host states near the conduction edge onto each other, and the dopant's self-consistent potential mixes them. The scattering potential is the root-mean-square matrix element between those that first become nearly level, about 1.44 eV from the edge and 0.55 Å⁻¹ apart, times the cell's volume. Where a second band is nearly level at the same wavevector, the mean includes the element with it too, which may be zero by symmetry. In the Born approximation the rate of scattering between them goes as its square. It isn't a mobility, and says nothing of scattering between other states. It's left out where the dopant mixes them strongly with further levels. Levels are from the doped cell's valence edge, and their ranges are over the k-points that were run. The dopant's own are the states with over a quarter of their weight on it, within the energies that were looked at.", "known_error": "The masses missed our check against measured plasma energies: for 10 pairs of host and dopant, HSE06's median error was 32%, and the meta-GGAs' 19 to 34%. In HSE06, Mo in In₂O₃ got no mass, and counts as a miss. P in Ge was within 1%, Sn in In₂O₃ about 10% too light, C in GaAs 45% too heavy, and Nb in SrTiO₃ 65% too light. Two labs' masses for Al in ZnO themselves differ by a factor of 1.8. The rise of the absorption edge, or of the Fermi level over the valence edge, missed our check: for 10 donors in oxides and GaN, HSE06's was always above the measured one, by a median of 0.24 eV, or 82%, and the meta-GGAs' by 0.23 to 0.29 eV. It had the right order in 39 of the 41 pairs of one lab's samples that differ by over 0.05 eV. The gap's narrowing by carriers missed our check: for Si in β-Ga₂O₃ and Zn in GaAs, HSE06 gave only about 12% of that inferred from measurements, and the meta-GGAs about 5%. In our tests on F in ZnO and Al in Si, a cutoff of 620 eV with finer grids moved the meta-GGAs' change of gap, Fermi level and mass by at most 1%. For Al in 54 atoms of Si, a finer k-mesh moved HSE06's by 3%, 1% and under 1%. The array's shape matters. For 147 dopants in two shapes of cell, scaled to one concentration, r²SCAN's change of gap differed by a median of 0.012 eV (28% of it), and for one in ten by over 0.04 eV, or more than its own size. Between two shapes of cell, for 120 donors and acceptors in r²SCAN, the dopant's effect on the Fermi level differed by a median of 0.006 eV (2% of its depth), and for one in ten by over 0.04 eV (9%). Its effect on the mass differed by under 4% of the mass for nine in ten.", "HSE06, a screened hybrid": {"k_mesh": "3×3×3, through Γ", "spin": "It was run without spin.", "outcome": "Each dopant gives 1 free electron to the host's conduction band, or 2.0×10²¹ cm⁻³.", "undoped_gap_eV": 0.668, "gap_change_eV": -0.421, "conduction_edge": {"shift_eV": -0.211, "weight_kept_percent": 88, "on_the_dopant_percent": 1.5}, "valence_edge": {"shift_eV": 0.21, "weight_kept_percent": 56, "on_the_dopant_percent": 29.0, "split_between": [{"shift_eV": -0.287, "weight_percent": 29}, {"shift_eV": 0.21, "weight_percent": 56}]}, "free_electrons": {"with_the_dopant": {"fermi_level_above_the_conduction_edge_eV": 2.055, "fermi_level_above_the_valence_edge_eV": 2.303, "absorption_edge's_rise_eV": 1.918, "optical_mass_in_electron_masses": 0.523, "unscreened_plasma_energy_eV": 2.3}, "undoped_in_a_uniform_background": {"gap_change_eV": -0.182, "fermi_level_above_the_conduction_edge_eV": 2.175, "absorption_edge's_rise_eV": 2.277, "optical_mass_in_electron_masses": 0.513, "unscreened_plasma_energy_eV": 2.32}, "undoped_with_rigid_bands": {"fermi_level_above_the_conduction_edge_eV": 2.099, "absorption_edge's_rise_eV": 2.382, "optical_mass_in_electron_masses": 0.522, "optical_mass_by_axis": {"across c": 0.536, "along c": 0.496}, "unscreened_plasma_energy_eV": 2.3, "states_at_the_fermi_level_per_eV_cm3": 2.7e+21}}, "band_at_the_fermi_surface": {"slope_over_the_undoped_band's": 1.0, "with_only_the_seven_nearest_put_down_to_the_array": 0.97, "with_the_array's_own_slowing": 0.91, "weight_kept_percent": 78, "on_the_dopant_percent": 1.4, "mostly_in_its_shell": "p", "on_the_replaced_atom_when_undoped_percent": 3.8}, "scattering_potential_for_electrons_eV_ang3": 89.0, "dopant's_own_levels": [{"shell": "p", "lies": "in the valence band", "mean_eV": -0.22, "range_eV": [-0.3, 0.0], "filled_percent": 100, "on_the_dopant_percent": 29}], "energies_looked_at_eV": [-1.2, 3.7]}, "r²SCAN, a meta-GGA": {"k_mesh": "6×6×6, shifted off Γ", "spin": "It was run without spin.", "outcome": "Each dopant gives 1 free electron to the host's conduction band, or 2.0×10²¹ cm⁻³.", "undoped_gap_eV": 0.069, "conduction_edge": {"note": "It isn't well defined, since this method nearly closes the host's gap, so that it mixes with a valence state of the same symmetry."}, "valence_edge": {"shift_eV": 0.172, "weight_kept_percent": 61, "on_the_dopant_percent": 25.0, "split_between": [{"shift_eV": -0.271, "weight_percent": 24}, {"shift_eV": 0.172, "weight_percent": 61}]}, "free_electrons": {"with_the_dopant": {"fermi_level_above_the_valence_edge_eV": 1.811, "absorption_edge's_rise_eV": 2.008, "optical_mass_in_electron_masses": 0.59, "unscreened_plasma_energy_eV": 2.17}, "undoped_in_a_uniform_background": {"fermi_level_above_the_conduction_edge_eV": 2.067, "absorption_edge's_rise_eV": 2.298, "optical_mass_in_electron_masses": 0.577, "unscreened_plasma_energy_eV": 2.19}, "undoped_with_rigid_bands": {"fermi_level_above_the_conduction_edge_eV": 2.065, "absorption_edge's_rise_eV": 2.33, "optical_mass_in_electron_masses": 0.575, "optical_mass_by_axis": {"across c": 0.59, "along c": 0.549}, "unscreened_plasma_energy_eV": 2.19, "states_at_the_fermi_level_per_eV_cm3": 3e+21}, "rigid_bands'_change_with_spin_orbit_coupling": {"fermi_level's_depth_eV": -0.002, "optical_mass_percent": 0}}, "band_at_the_fermi_surface": {"slope_over_the_undoped_band's": 0.98, "with_only_the_seven_nearest_put_down_to_the_array": 0.95, "with_the_array's_own_slowing": 0.89, "weight_kept_percent": 79, "on_the_dopant_percent": 1.4, "mostly_in_its_shell": "p", "on_the_replaced_atom_when_undoped_percent": 3.7}}, "TASK, a meta-GGA made for band gaps": {"k_mesh": "6×6×6, shifted off Γ", "spin": "It was run without spin.", "outcome": "Each dopant gives 1 free electron to the host's conduction band, or 2.0×10²¹ cm⁻³.", "undoped_gap_eV": 0.585, "gap_change_eV": -0.319, "conduction_edge": {"shift_eV": -0.14, "weight_kept_percent": 87, "on_the_dopant_percent": 1.4}, "valence_edge": {"shift_eV": 0.18, "weight_kept_percent": 62, "on_the_dopant_percent": 24.0, "split_between": [{"shift_eV": -0.282, "weight_percent": 23}, {"shift_eV": 0.18, "weight_percent": 62}]}, "free_electrons": {"with_the_dopant": {"fermi_level_above_the_conduction_edge_eV": 1.963, "fermi_level_above_the_valence_edge_eV": 2.229, "absorption_edge's_rise_eV": 1.915, "optical_mass_in_electron_masses": 0.543, "unscreened_plasma_energy_eV": 2.26}, "undoped_in_a_uniform_background": {"gap_change_eV": -0.103, "fermi_level_above_the_conduction_edge_eV": 2.095, "absorption_edge's_rise_eV": 2.263, "optical_mass_in_electron_masses": 0.525, "unscreened_plasma_energy_eV": 2.29}, "undoped_with_rigid_bands": {"fermi_level_above_the_conduction_edge_eV": 2.061, "absorption_edge's_rise_eV": 2.332, "optical_mass_in_electron_masses": 0.524, "optical_mass_by_axis": {"across c": 0.539, "along c": 0.498}, "unscreened_plasma_energy_eV": 2.3, "states_at_the_fermi_level_per_eV_cm3": 2.7e+21}}, "band_at_the_fermi_surface": {"slope_over_the_undoped_band's": 0.96, "with_only_the_seven_nearest_put_down_to_the_array": 0.93, "with_the_array's_own_slowing": 0.86, "weight_kept_percent": 75, "on_the_dopant_percent": 1.3, "mostly_in_its_shell": "p", "on_the_replaced_atom_when_undoped_percent": 3.9}, "scattering_potential_for_electrons_eV_ang3": 88.0}, "LAK, a meta-GGA made for gaps and bonding": {"k_mesh": "6×6×6, shifted off Γ", "spin": "It was run without spin.", "outcome": "Each dopant gives 1 free electron to the host's conduction band, or 2.0×10²¹ cm⁻³.", "undoped_gap_eV": 0.349, "gap_change_eV": -0.246, "conduction_edge": {"shift_eV": -0.067, "weight_kept_percent": 88, "on_the_dopant_percent": 1.4}, "valence_edge": {"shift_eV": 0.179, "weight_kept_percent": 60, "on_the_dopant_percent": 24.0, "split_between": [{"shift_eV": -0.265, "weight_percent": 24}, {"shift_eV": 0.179, "weight_percent": 60}]}, "free_electrons": {"with_the_dopant": {"fermi_level_above_the_conduction_edge_eV": 1.917, "fermi_level_above_the_valence_edge_eV": 2.02, "absorption_edge's_rise_eV": 1.93, "optical_mass_in_electron_masses": 0.572, "unscreened_plasma_energy_eV": 2.2}, "undoped_in_a_uniform_background": {"gap_change_eV": -0.041, "fermi_level_above_the_conduction_edge_eV": 2.031, "absorption_edge's_rise_eV": 2.249, "optical_mass_in_electron_masses": 0.556, "unscreened_plasma_energy_eV": 2.23}, "undoped_with_rigid_bands": {"fermi_level_above_the_conduction_edge_eV": 2.016, "absorption_edge's_rise_eV": 2.275, "optical_mass_in_electron_masses": 0.556, "optical_mass_by_axis": {"across c": 0.568, "along c": 0.532}, "unscreened_plasma_energy_eV": 2.23, "states_at_the_fermi_level_per_eV_cm3": 2.9e+21}}, "band_at_the_fermi_surface": {"slope_over_the_undoped_band's": 0.97, "with_only_the_seven_nearest_put_down_to_the_array": 0.94, "with_the_array's_own_slowing": 0.88, "weight_kept_percent": 77, "on_the_dopant_percent": 1.3, "mostly_in_its_shell": "p", "on_the_replaced_atom_when_undoped_percent": 3.7}, "scattering_potential_for_electrons_eV_ang3": 74.0}, "agreement": "The methods agree on the number of free carriers. At the undoped lattice the gap narrows in HSE06, TASK and LAK. Against the rigid bands', the optical mass changes by no more than 8% in HSE06, r²SCAN, TASK and LAK."}, "run_times": ["PBEsol relaxation of a doped cell in VASP, 6 runs (72 atoms): 541 to 781 s each on 8 vCPUs (AMD EPYC).", "r²SCAN relaxation of a doped cell in VASP, 2 runs (72 atoms): 3,729 to 5,851 s each on 32 vCPUs (AMD EPYC).", "r²SCAN relaxation of a doped cell in VASP (32 atoms): 1,647 s on 16 vCPUs (Intel Xeon).", "r²SCAN bands of the doped cell in VASP (32 atoms): 900 s on 16 vCPUs (Intel Xeon).", "r²SCAN stress of the doped cell in VASP (32 atoms): 982 s on 16 vCPUs (AMD EPYC).", "r²SCAN stress of the undoped cell in VASP (32 atoms): 768 s on 16 vCPUs (AMD EPYC).", "r²SCAN bands of the undoped cell in VASP (32 atoms): 674 s on 16 vCPUs (AMD EPYC).", "r²SCAN bands of the undoped cell with carriers in a uniform background in VASP (32 atoms): 602 s on 16 vCPUs (AMD EPYC).", "TASK bands of the doped cell in VASP (32 atoms): 882 s on 16 vCPUs (AMD EPYC).", "TASK bands of the undoped cell in VASP (32 atoms): 733 s on 16 vCPUs (Intel Xeon).", "TASK bands of the undoped cell with carriers in a uniform background in VASP (32 atoms): 827 s on 16 vCPUs (Intel Xeon).", "LAK bands of the doped cell in VASP (32 atoms): 992 s on 16 vCPUs (Intel Xeon).", "LAK bands of the undoped cell in VASP (32 atoms): 592 s on 16 vCPUs (AMD EPYC).", "LAK bands of the undoped cell with carriers in a uniform background in VASP (32 atoms): 503 s on 16 vCPUs (AMD EPYC).", "HSE06 bands of the doped cell in VASP (32 atoms): 3,888 s on 32 vCPUs (Intel Xeon).", "HSE06 bands of the undoped cell in VASP (32 atoms): 4,806 s on 32 vCPUs (AMD EPYC).", "HSE06 bands of the undoped cell with carriers in a uniform background in VASP (32 atoms): 5,052 s on 32 vCPUs (AMD EPYC)."]}